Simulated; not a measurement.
{"formula": "CoPtAsO6", "space_group": "P-31c", "property": "Bader charges", "method": {"name": "r²SCAN+U (U = 2.3 eV on Co), with Bader's analysis of the density", "program": "our DFT code", "known_error": "In our tests on over 100 crystals, our DFT code's and VASP's mean charges of an element differed by 0.01 e in the median, and by about 0.3 e at most, in perchlorates, where our DFT code's match a calculation with all the electrons."}, "notes": ["A Bader charge is not an oxidation state: in a salt it's usually smaller, and in an alloy it also counts how the atoms share the space.", "Our own script averages the atoms' charges, and gives any maximum of the density on a bond between two like atoms of a non-metal or metalloid to those atoms.", "Electrons between the atoms, as in an electride, count as an atom's unless the density has a maximum there.", "The values leave out spin–orbit coupling.", "The remaining notes are on the crystal's structure and ground state.", "r²SCAN+U can choose the wrong magnetic order, or give one to a crystal that really has none."], "caution": "The crystal's structure or ground state is in some doubt; see the notes after the results.", "values": {"mean_charges_e": {"Co": 1.56, "Pt": 1.77, "As": 2.83, "O": -1.03}, "mean_basin_volumes_Å3": {"Co": 9.0, "Pt": 11.9, "As": 5.9, "O": 11.0}}, "structure": {"cell": {"a": 4.987, "c": 8.626}, "sites": [["Co", "2b", 0, 0, 0], ["Pt", "2c", "1/3", "2/3", 0.25], ["As", "2d", "2/3", "1/3", 0.25], ["O", "12i", 0.021, 0.3615, 0.6329]], "relaxed_in": "r²SCAN+U (U = 2.3 eV on Co)", "starting_structure": "a calculated one from the Alexandria database"}, "ground_state": {"method": "r²SCAN+U", "program": "our DFT code", "energy_above_hull_meV_per_atom": 41, "magnetic_order": "ferromagnetic", "kind_of_order_is_decided_in_this_method": false}, "notes_on_the_results": {"notes": ["The remaining notes are on the crystal's structure and ground state.", "The magnetic order is undecided, since the lowest states are too close to rank with confidence.", "The Co ions lie on a symmetry axis and, by a rough count from the net moment, may have their d level partly filled. Uniform strains that split it led to no clearly lower state, but no run started from a Jahn–Teller distortion that alternates from ion to ion. So r²SCAN+U could have missed a gap that needs such a distortion, or an order of the orbitals or charges.", "The crystal comes out as a metal with its U, which suits insulators: a U favours moments, and an order of charges or orbitals that would open a gap can be missed.", "Spin–orbit coupling takes the ground state's density of states at the Fermi level from 0.35 to 0.42 per eV per atom."]}, "run_times": {"this_property": ["Our DFT code, r²SCAN+U single point with Bader charges (18 atoms, 768 k-points, spin-polarised): 46 s on 16 vCPUs (AMD EPYC)."]}}